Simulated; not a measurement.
{"series": "F atoms in place of O in amorphous In–Ga oxides", "what_changes": "Ga's share of the cations, and the rate of cooling where the members' names differ in it", "about": "These values are gathered from the members' own records, and the series may have further members that aren't given here. A pair of members is compared in the methods that have both. The methods disagree on it if two put it in opposite orders, each by more than any stated margin, and it's otherwise too close to tell if one is within that margin. Signs are counted likewise. A percentage is null where the mean size is within the margin. Agreement between methods doesn't show that they're right.", "quantities": [{"quantity": "the mean over sites of the barrier of the lowest hop found at charge +1 (F moves to another place), in eV", "methods_and_checks": ["Plane-wave PAW DFT in our DFT code, in periodic amorphous cells of about 72 metal atoms that a learned potential quenched and r²SCAN relaxed. r²SCAN found the structures, and the hybrids are single points there. DD-PBE0 has 1/ε∞ of exact exchange, and HISS is a double range-separated hybrid. Each site is an O that was chosen at random, apart from its cell's others. \"HSE06, relaxed\" is no single point, but has each structure converged again in HSE06. At each charge DFT relaxed starting structures about the site. Where a first round of those gave a form of the wanted sort, with an even number of electrons, a learned potential proposed more. The lowest form of that sort was taken, which needn't be the lowest in the cell. Where hops were searched, it then settled, step by step, into any lower minimum that it reaches with its charge kept, either over less than 0.2 eV or, if that minimum is no hop away, by a way no higher than its lowest hop. The film wasn't annealed about it. At +1 it's the ion F⁻ at the chosen O's site, or within 2.5 Å of it. At −1, r²SCAN searched for a form that traps two further electrons on metals, of which one lies within 4.2 Å of that site or of the ion. Where there is none, or the level (+1/−1) lies over the conduction edge, it's a shallow donor as far as this search shows, and any such trap is at most metastable. Its starts had the ion at or beside its site, so that form and level are for an ion that has had no time to diffuse away. Parting into a neutral vacancy and a distant ion is often lower, and is estimated apart, where both were calculated. That adds the vacancy's formation energy to that of the added ion that is its cell's lowest in r²SCAN, with no interaction or barrier. Charge 0 wasn't searched, since all three traps of one electron that we tested gave it to the band in a larger cell. A hop moves the defect by over 1.5 Å, or changes which anions are bonded to each other. It keeps its charge all the way, and in r²SCAN has a barrier back of at least 0.15 eV. Ways on which the charge leaves for a band weren't aimed at, and don't count. A move of under 2.5 Å counts only if the ion both loses a metal and gains one. Changing places with an O was hardly searched. A hop may only cross the void that it's in, and leaving that can take several times as much, so the lowest doesn't show how mobile it is. Its hops were aimed at places between the film's atoms. Most leave its own site vacant, though an O may move in. Those by way of a second vacancy, which may be far lower, weren't searched. A hop's barrier is r²SCAN's highest saddle over the start, with no zero-point energy or correction for images. Where it has several, those within 0.1 eV of that one were tested too, and some lower ones, as where its prefactor is large. Its rate adds the waiting time over any of them that lengthens the wait by a quarter or more in some method. An untested one may still be the slowest. A rate is along that one way, and counts no time in any minimum but the start. A hop's end may fall further. A single hop may be undone, so these aren't the activation energies of diffusion. A hop is a site's lowest of its sort in r²SCAN, even where the defect would sooner ionise. A site has no value where none of that sort was converged, and may have none where its search suggests a lower one, so those that have one needn't be typical. Nor has it one in a method in which the hop is shallow, with a filled level at its start or a counted saddle over the conduction edge or within 0.3 eV of it. Of a site's hops that end with the same sort of bonds among anions, only the lowest counts, and none does where a lower way was left unjoined. Two sites that lead to one form and hop count once. The methods share their sites, so they can agree on a difference that is only the sites' scatter. At 14 sites of seven such defects in two compositions, r²SCAN's search was repeated with about twice the starts and paths. Two, of F and Cl in an O's place, found lower starts and hadn't ended. Of the others' 14 lowest barriers, eight stayed within 0.05 eV, and six fell, by 3 to 23%, so a lower hop is often missed. Converged again in cells four times as large, in r²SCAN at the lower cutoff, 13 barriers moved by 0.06 eV (root mean square; 4% of their mean), and one of them by about 20%. Another, which moves 26 atoms, didn't converge there. At the same structures, 94 r²SCAN barriers, none of them O₂'s, differed in VASP by 0.05 eV (root mean square; 4% of their mean), and the oxide ion's by 9%. Against the RPA at the same structures, 131 barriers of F, Cl, N₂ and the oxide ion differed by 8% in r²SCAN, 4% in HSE06, 5% in DD-PBE0 and 14% in HISS (root mean squares, over their mean of 1.3 eV). These defects' prefactors weren't tested, and nor was the harmonic approximation. We know of no measured barrier or rate that is surely this defect's, so these values are unchecked."], "members": [{"member": "In:Ga:Zn = 1:0:0, cooled at 30 K/ps", "note": "Over 11 of 14 sites, with a standard error of about 0.20. Those that have it needn't be typical.", "r²SCAN": 1.42, "HSE06": 1.42, "DD-PBE0": 1.42, "HISS": 1.51, "HSE06, relaxed": 1.4}, {"member": "In:Ga:Zn = 3:1:0, cooled at 10 K/ps", "note": "Over 15 of 16 sites, with a standard error of about 0.14.", "r²SCAN": 1.74, "HSE06": 1.72, "DD-PBE0": 1.72, "HISS": 1.74, "HSE06, relaxed": 1.7}, {"member": "In:Ga:Zn = 2:1:0, cooled at 10 K/ps", "note": "Over 13 of 16 sites, with a standard error of about 0.20.", "r²SCAN": 1.43, "HSE06": 1.42, "DD-PBE0": 1.42, "HISS": 1.46, "HSE06, relaxed": 1.42}, {"member": "In:Ga:Zn = 1:1:0, cooled at 10 K/ps", "note": "Over 14 of 16 sites, with a standard error of about 0.19.", "r²SCAN": 1.23, "HSE06": 1.25, "DD-PBE0": 1.26, "HISS": 1.34, "HSE06, relaxed": 1.24}, {"member": "In:Ga:Zn = 1:2:0, cooled at 10 K/ps", "note": "Over 11 of 16 sites, with a standard error of about 0.24. Those that have it needn't be typical.", "r²SCAN": 1.54, "HSE06": 1.52, "DD-PBE0": 1.53, "HISS": 1.56, "HSE06, relaxed": 1.52}, {"member": "In:Ga:Zn = 1:5:0, cooled at 10 K/ps", "note": "Over 14 of 16 sites, with a standard error of about 0.17.", "r²SCAN": 1.34, "HSE06": 1.39, "DD-PBE0": 1.43, "HISS": 1.53, "HSE06, relaxed": 1.4}, {"member": "In:Ga:Zn = 0:1:0, cooled at 10 K/ps", "note": "Over 13 of 16 sites, with a standard error of about 0.18.", "r²SCAN": 1.29, "HSE06": 1.32, "DD-PBE0": 1.35, "HISS": 1.41, "HSE06, relaxed": 1.32}], "agreement": {"margin": 0.33, "all methods": {"on_each_member's_sign": {"agree": 7, "disagree": 0}, "on_each_pair's_order": {"agree": 1, "disagree": 0, "too_close_to_tell": 20}}, "HSE06 against r²SCAN": {"on_each_member's_sign": {"agree": 7, "disagree": 0}, "on_each_pair's_order": {"agree": 2, "disagree": 0, "too_close_to_tell": 19}, "mean_difference": 0.00714, "mean_absolute_difference_as_percent_of_the_mean_size": 1.5, "mean_absolute_difference_in_changes_between_members_as_percent_of_their_mean_size": null}, "DD-PBE0 against r²SCAN": {"on_each_member's_sign": {"agree": 7, "disagree": 0}, "on_each_pair's_order": {"agree": 2, "disagree": 0, "too_close_to_tell": 19}, "mean_difference": 0.02, "mean_absolute_difference_as_percent_of_the_mean_size": 2.2, "mean_absolute_difference_in_changes_between_members_as_percent_of_their_mean_size": null}, "HISS against r²SCAN": {"on_each_member's_sign": {"agree": 7, "disagree": 0}, "on_each_pair's_order": {"agree": 1, "disagree": 0, "too_close_to_tell": 20}, "mean_difference": 0.08, "mean_absolute_difference_as_percent_of_the_mean_size": 5.6, "mean_absolute_difference_in_changes_between_members_as_percent_of_their_mean_size": null}, "HSE06, relaxed against r²SCAN": {"on_each_member's_sign": {"agree": 7, "disagree": 0}, "on_each_pair's_order": {"agree": 2, "disagree": 0, "too_close_to_tell": 19}, "mean_difference": 0.00143, "mean_absolute_difference_as_percent_of_the_mean_size": 1.9, "mean_absolute_difference_in_changes_between_members_as_percent_of_their_mean_size": null}}}, {"quantity": "the mean over sites of log10 of the rate per second of the lowest hop found at charge +1 (F moves to another place), at 400 °C", "methods_and_checks": ["Plane-wave PAW DFT in our DFT code, in periodic amorphous cells of about 72 metal atoms that a learned potential quenched and r²SCAN relaxed. r²SCAN found the structures, and the hybrids are single points there. DD-PBE0 has 1/ε∞ of exact exchange, and HISS is a double range-separated hybrid. Each site is an O that was chosen at random, apart from its cell's others. \"HSE06, relaxed\" is no single point, but has each structure converged again in HSE06. At each charge DFT relaxed starting structures about the site. Where a first round of those gave a form of the wanted sort, with an even number of electrons, a learned potential proposed more. The lowest form of that sort was taken, which needn't be the lowest in the cell. Where hops were searched, it then settled, step by step, into any lower minimum that it reaches with its charge kept, either over less than 0.2 eV or, if that minimum is no hop away, by a way no higher than its lowest hop. The film wasn't annealed about it. At +1 it's the ion F⁻ at the chosen O's site, or within 2.5 Å of it. At −1, r²SCAN searched for a form that traps two further electrons on metals, of which one lies within 4.2 Å of that site or of the ion. Where there is none, or the level (+1/−1) lies over the conduction edge, it's a shallow donor as far as this search shows, and any such trap is at most metastable. Its starts had the ion at or beside its site, so that form and level are for an ion that has had no time to diffuse away. Parting into a neutral vacancy and a distant ion is often lower, and is estimated apart, where both were calculated. That adds the vacancy's formation energy to that of the added ion that is its cell's lowest in r²SCAN, with no interaction or barrier. Charge 0 wasn't searched, since all three traps of one electron that we tested gave it to the band in a larger cell. A hop moves the defect by over 1.5 Å, or changes which anions are bonded to each other. It keeps its charge all the way, and in r²SCAN has a barrier back of at least 0.15 eV. Ways on which the charge leaves for a band weren't aimed at, and don't count. A move of under 2.5 Å counts only if the ion both loses a metal and gains one. Changing places with an O was hardly searched. A hop may only cross the void that it's in, and leaving that can take several times as much, so the lowest doesn't show how mobile it is. Its hops were aimed at places between the film's atoms. Most leave its own site vacant, though an O may move in. Those by way of a second vacancy, which may be far lower, weren't searched. A hop's barrier is r²SCAN's highest saddle over the start, with no zero-point energy or correction for images. Where it has several, those within 0.1 eV of that one were tested too, and some lower ones, as where its prefactor is large. Its rate adds the waiting time over any of them that lengthens the wait by a quarter or more in some method. An untested one may still be the slowest. A rate is along that one way, and counts no time in any minimum but the start. A hop's end may fall further. A single hop may be undone, so these aren't the activation energies of diffusion. A hop is a site's lowest of its sort in r²SCAN, even where the defect would sooner ionise. A site has no value where none of that sort was converged, and may have none where its search suggests a lower one, so those that have one needn't be typical. Nor has it one in a method in which the hop is shallow, with a filled level at its start or a counted saddle over the conduction edge or within 0.3 eV of it. Of a site's hops that end with the same sort of bonds among anions, only the lowest counts, and none does where a lower way was left unjoined. Rates are from harmonic transition-state theory with quantum modes and no thermal expansion, times Skodje and Truhlar's tunnelling factor for a parabolic barrier. A prefactor is one saddle's rate divided by exp(−barrier/kT), so it includes the zero-point energy, which the barrier leaves out. Every method's rate has r²SCAN's prefactor, in which any other mode within 15 cm⁻¹ of zero counts as 15. Two sites that lead to one form and hop count once. The methods share their sites, so they can agree on a difference that is only the sites' scatter. At 14 sites of seven such defects in two compositions, r²SCAN's search was repeated with about twice the starts and paths. Two, of F and Cl in an O's place, found lower starts and hadn't ended. Of the others' 14 lowest barriers, eight stayed within 0.05 eV, and six fell, by 3 to 23%, so a lower hop is often missed. Converged again in cells four times as large, in r²SCAN at the lower cutoff, 13 barriers moved by 0.06 eV (root mean square; 4% of their mean), and one of them by about 20%. Another, which moves 26 atoms, didn't converge there. At the same structures, 94 r²SCAN barriers, none of them O₂'s, differed in VASP by 0.05 eV (root mean square; 4% of their mean), and the oxide ion's by 9%. Against the RPA at the same structures, 131 barriers of F, Cl, N₂ and the oxide ion differed by 8% in r²SCAN, 4% in HSE06, 5% in DD-PBE0 and 14% in HISS (root mean squares, over their mean of 1.3 eV). These defects' prefactors weren't tested, and nor was the harmonic approximation. We know of no measured barrier or rate that is surely this defect's, so these values are unchecked."], "members": [{"member": "In:Ga:Zn = 1:0:0, cooled at 30 K/ps", "note": "Over 11 of 14 sites, with a standard error of about 1.45. Those that have it needn't be typical.", "r²SCAN": 2.8, "HSE06": 2.8, "DD-PBE0": 2.8, "HISS": 2.1, "HSE06, relaxed": 2.9}, {"member": "In:Ga:Zn = 3:1:0, cooled at 10 K/ps", "note": "Over 15 of 16 sites, with a standard error of about 1.02.", "r²SCAN": 0.1, "HSE06": 0.2, "DD-PBE0": 0.2, "HISS": 0.1, "HSE06, relaxed": 0.3}, {"member": "In:Ga:Zn = 2:1:0, cooled at 10 K/ps", "note": "Over 13 of 16 sites, with a standard error of about 1.54.", "r²SCAN": 2.6, "HSE06": 2.7, "DD-PBE0": 2.7, "HISS": 2.4, "HSE06, relaxed": 2.7}, {"member": "In:Ga:Zn = 1:1:0, cooled at 10 K/ps", "note": "Over 13 of 16 sites, with a standard error of about 1.46.", "r²SCAN": 3.6, "HSE06": 3.5, "DD-PBE0": 3.4, "HISS": 2.9, "HSE06, relaxed": 3.6}, {"member": "In:Ga:Zn = 1:2:0, cooled at 10 K/ps", "note": "Over 11 of 16 sites, with a standard error of about 1.70. Those that have it needn't be typical.", "r²SCAN": 1.3, "HSE06": 1.5, "DD-PBE0": 1.5, "HISS": 1.2, "HSE06, relaxed": 1.5}, {"member": "In:Ga:Zn = 1:5:0, cooled at 10 K/ps", "note": "Over 14 of 16 sites, with a standard error of about 1.25.", "r²SCAN": 3.0, "HSE06": 2.6, "DD-PBE0": 2.3, "HISS": 1.5, "HSE06, relaxed": 2.5}, {"member": "In:Ga:Zn = 0:1:0, cooled at 10 K/ps", "note": "Over 12 of 16 sites, with a standard error of about 1.36. Those that have it needn't be typical.", "r²SCAN": 3.0, "HSE06": 2.9, "DD-PBE0": 2.7, "HISS": 2.3, "HSE06, relaxed": 2.9}], "agreement": {"margin": 2.4, "all methods": {"on_each_member's_sign": {"agree": 1, "disagree": 0, "too_close_to_tell": 6}, "on_each_pair's_order": {"agree": 1, "disagree": 0, "too_close_to_tell": 20}}, "HSE06 against r²SCAN": {"on_each_member's_sign": {"agree": 5, "disagree": 0, "too_close_to_tell": 2}, "on_each_pair's_order": {"agree": 4, "disagree": 0, "too_close_to_tell": 17}, "mean_difference": -0.0286, "mean_absolute_difference_as_percent_of_the_mean_size": null, "mean_absolute_difference_in_changes_between_members_as_percent_of_their_mean_size": null}, "DD-PBE0 against r²SCAN": {"on_each_member's_sign": {"agree": 4, "disagree": 0, "too_close_to_tell": 3}, "on_each_pair's_order": {"agree": 4, "disagree": 0, "too_close_to_tell": 17}, "mean_difference": -0.114, "mean_absolute_difference_as_percent_of_the_mean_size": null, "mean_absolute_difference_in_changes_between_members_as_percent_of_their_mean_size": null}, "HISS against r²SCAN": {"on_each_member's_sign": {"agree": 1, "disagree": 0, "too_close_to_tell": 6}, "on_each_pair's_order": {"agree": 1, "disagree": 0, "too_close_to_tell": 20}, "mean_difference": -0.557, "mean_absolute_difference_as_percent_of_the_mean_size": null, "mean_absolute_difference_in_changes_between_members_as_percent_of_their_mean_size": null}, "HSE06, relaxed against r²SCAN": {"on_each_member's_sign": {"agree": 5, "disagree": 0, "too_close_to_tell": 2}, "on_each_pair's_order": {"agree": 3, "disagree": 0, "too_close_to_tell": 18}, "mean_difference": 0.0, "mean_absolute_difference_as_percent_of_the_mean_size": null, "mean_absolute_difference_in_changes_between_members_as_percent_of_their_mean_size": null}}}, {"quantity": "the mean over sites of the level (+1/−1) from the conduction edge, in eV", "methods_and_checks": ["Plane-wave PAW DFT in our DFT code, in periodic amorphous cells of about 72 metal atoms that a learned potential quenched and r²SCAN relaxed. r²SCAN found the structures, and the hybrids are single points there. DD-PBE0 has 1/ε∞ of exact exchange, and HISS is a double range-separated hybrid. Each site is an O that was chosen at random, apart from its cell's others. \"HSE06, relaxed\" is no single point, but has each structure converged again in HSE06. At each charge DFT relaxed starting structures about the site. Where a first round of those gave a form of the wanted sort, with an even number of electrons, a learned potential proposed more. The lowest form of that sort was taken, which needn't be the lowest in the cell. Where hops were searched, it then settled, step by step, into any lower minimum that it reaches with its charge kept, either over less than 0.2 eV or, if that minimum is no hop away, by a way no higher than its lowest hop. The film wasn't annealed about it. At +1 it's the ion F⁻ at the chosen O's site, or within 2.5 Å of it. At −1, r²SCAN searched for a form that traps two further electrons on metals, of which one lies within 4.2 Å of that site or of the ion. Where there is none, or the level (+1/−1) lies over the conduction edge, it's a shallow donor as far as this search shows, and any such trap is at most metastable. Its starts had the ion at or beside its site, so that form and level are for an ion that has had no time to diffuse away. Parting into a neutral vacancy and a distant ion is often lower, and is estimated apart, where both were calculated. That adds the vacancy's formation energy to that of the added ion that is its cell's lowest in r²SCAN, with no interaction or barrier. Charge 0 wasn't searched, since all three traps of one electron that we tested gave it to the band in a larger cell. A formation energy has the Fermi level at the same method's conduction edge, counts F from ½F₂ and O from ½O₂ at rest, and has Kumagai and Oba's correction for a charge's images. A level (q/q′) is the Fermi level at which those charges' lowest forms tie. Unless they say otherwise, levels are counted from the same method's conduction edge in the perfect cell, with its atoms at rest, so a positive one is in the band. The valence edge is that cell's highest filled level, and a level under it means that the holes would rather be in the band. Two charges' forms may lie at different places, and what is calculated from both then includes the energy of that move. A site that has no such form, as one that traps nothing, has no value. Two sites that lead to one form count once. The methods share their sites, so they can agree on a difference that is only the sites' scatter. At 30 sites of ten such defects in three compositions, r²SCAN's search was repeated with up to twice the starts and other random shakes. Of their 55 forms, 51 kept their energy within 0.05 eV. The other four differed by 0.3 to 0.5 eV (20 to 35% of r²SCAN's mean gap), two each way, so a search can miss a lower form. The two that fell were among the five traps beside F or Cl, so the level (+1/−1) may well be too high, there by 0.15 eV. In cells four times as large, relaxed again in r²SCAN at the lower cutoff and with no new search, 55 formation energies moved by 0.13 eV, and 39 levels by 0.12 (root mean squares; both about 9% of that gap). Those of charged added O, of two holes and of two trapped electrons moved by up to 0.5. At the same structures, 16 r²SCAN levels differed in VASP by 0.04 eV, and 47 formation energies by 0.08 (root mean squares; 3 and 6% of that gap). From each method's conduction edge, 27 two-electron levels of added O, and of N, F or Cl in an O's place, lay on average 0.60 eV higher in r²SCAN than in the RPA with G₀W₀'s edge, and 0.42 higher in HSE06 (20 and 14% of G₀W₀'s gap). DD-PBE0's and HISS's differed from the RPA's by 2 and 4% of it (root mean squares). No energy or level of this defect in an amorphous film was compared with a measurement, so those and their trends with composition are unchecked. In crystals, the enthalpies of making ZnF₂ and GaF₃ from their metals' oxides and F₂, with O₂ given off, were compared with measured ones, at 298 K and with r²SCAN's harmonic modes. HSE06's were 2.5% off (0.05 eV for each F; a root mean square), within our bar of 0.2 eV, r²SCAN's and DD-PBE0's 3%, and HISS's 6%. In crystalline In₂O₃ and ZnO, r²SCAN's search found no form that traps further electrons. That agrees with measured films of In₂O₃ and (Mg,Zn)O, in which F is a shallow donor, though most of their F gives no carrier. HSE06's gap of amorphous InGaZnO₄ is 21% under measured ones, and DD-PBE0's and HISS's are 8 to 9% over."], "members": [{"member": "In:Ga:Zn = 1:0:0, cooled at 30 K/ps", "note": "Over 9 of 14 sites, with a standard error of about 0.12. It leaves out the 5 at which r²SCAN found no trap. At 9 of the 9 the trap is shallow in r²SCAN, and a larger cell may not hold it. Hops were searched at 14 sites, which lets a form settle lower.", "r²SCAN": 1.42, "HSE06": 1.29, "DD-PBE0": 1.01, "HISS": 1.04, "HSE06, relaxed": 1.24}, {"member": "In:Ga:Zn = 3:1:0, cooled at 10 K/ps", "note": "Over 13 of 16 sites, with a standard error of about 0.11. It leaves out the 2 at which r²SCAN found no trap. At 13 of the 13 the trap is shallow in r²SCAN, and a larger cell may not hold it. Hops were searched at 16 sites, which lets a form settle lower.", "r²SCAN": 1.46, "HSE06": 1.33, "DD-PBE0": 1.02, "HISS": 1.07, "HSE06, relaxed": 1.27}, {"member": "In:Ga:Zn = 2:1:0, cooled at 10 K/ps", "note": "Over 13 of 16 sites, with a standard error of about 0.10. At 9 of the 13 the trap is shallow in r²SCAN, and a larger cell may not hold it. Hops were searched at 16 sites, which lets a form settle lower.", "r²SCAN": 1.36, "HSE06": 1.18, "DD-PBE0": 0.85, "HISS": 0.86, "HSE06, relaxed": 1.14}, {"member": "In:Ga:Zn = 1:1:0, cooled at 10 K/ps", "note": "Over 15 of 16 sites, with a standard error of about 0.08. It leaves out the 1 at which r²SCAN found no trap. At 8 of the 15 the trap is shallow in r²SCAN, and a larger cell may not hold it. Hops were searched at 16 sites, which lets a form settle lower.", "r²SCAN": 0.98, "HSE06": 0.82, "DD-PBE0": 0.43, "HISS": 0.53, "HSE06, relaxed": 0.78}, {"member": "In:Ga:Zn = 1:2:0, cooled at 10 K/ps", "note": "Over 14 of 16 sites, with a standard error of about 0.08. It leaves out the 1 at which r²SCAN found no trap. At 2 of the 14 the trap is shallow in r²SCAN, and a larger cell may not hold it. Hops were searched at 15 sites, which lets a form settle lower.", "r²SCAN": 0.79, "HSE06": 0.58, "DD-PBE0": 0.16, "HISS": 0.27, "HSE06, relaxed": 0.54}, {"member": "In:Ga:Zn = 1:5:0, cooled at 10 K/ps", "note": "Over 16 of 16 sites, with a standard error of about 0.07. At 6 of the 16 the trap is shallow in r²SCAN, and a larger cell may not hold it. Hops were searched at 16 sites, which lets a form settle lower.", "r²SCAN": 0.64, "HSE06": 0.44, "DD-PBE0": -0.02, "HISS": 0.18, "HSE06, relaxed": 0.4}, {"member": "In:Ga:Zn = 0:1:0, cooled at 10 K/ps", "note": "Over 16 of 16 sites, with a standard error of about 0.05. Hops were searched at 16 sites, which lets a form settle lower.", "r²SCAN": 0.26, "HSE06": 0.01, "DD-PBE0": -0.51, "HISS": -0.34, "HSE06, relaxed": -0.02}], "agreement": {"margin": 0.18, "all methods": {"on_each_member's_sign": {"agree": 4, "disagree": 1, "too_close_to_tell": 2}, "on_each_pair's_order": {"agree": 17, "disagree": 0, "too_close_to_tell": 4}}, "HSE06 against r²SCAN": {"on_each_member's_sign": {"agree": 6, "disagree": 0, "too_close_to_tell": 1}, "on_each_pair's_order": {"agree": 17, "disagree": 0, "too_close_to_tell": 4}, "mean_difference": -0.18, "mean_absolute_difference_as_percent_of_the_mean_size": 18.2, "mean_absolute_difference_in_changes_between_members_as_percent_of_their_mean_size": 9.8}, "DD-PBE0 against r²SCAN": {"on_each_member's_sign": {"agree": 4, "disagree": 1, "too_close_to_tell": 2}, "on_each_pair's_order": {"agree": 17, "disagree": 0, "too_close_to_tell": 4}, "mean_difference": -0.567, "mean_absolute_difference_as_percent_of_the_mean_size": 57.5, "mean_absolute_difference_in_changes_between_members_as_percent_of_their_mean_size": 28.6}, "HISS against r²SCAN": {"on_each_member's_sign": {"agree": 5, "disagree": 1, "too_close_to_tell": 1}, "on_each_pair's_order": {"agree": 17, "disagree": 0, "too_close_to_tell": 4}, "mean_difference": -0.471, "mean_absolute_difference_as_percent_of_the_mean_size": 47.8, "mean_absolute_difference_in_changes_between_members_as_percent_of_their_mean_size": 16.9}, "HSE06, relaxed against r²SCAN": {"on_each_member's_sign": {"agree": 6, "disagree": 0, "too_close_to_tell": 1}, "on_each_pair's_order": {"agree": 17, "disagree": 0, "too_close_to_tell": 4}, "mean_difference": -0.223, "mean_absolute_difference_as_percent_of_the_mean_size": 22.6, "mean_absolute_difference_in_changes_between_members_as_percent_of_their_mean_size": 8.0}}}, {"quantity": "the mean over sites of the formation energy at charge +1, in eV", "methods_and_checks": ["Plane-wave PAW DFT in our DFT code, in periodic amorphous cells of about 72 metal atoms that a learned potential quenched and r²SCAN relaxed. r²SCAN found the structures, and the hybrids are single points there. DD-PBE0 has 1/ε∞ of exact exchange, and HISS is a double range-separated hybrid. Each site is an O that was chosen at random, apart from its cell's others. \"HSE06, relaxed\" is no single point, but has each structure converged again in HSE06. At each charge DFT relaxed starting structures about the site. Where a first round of those gave a form of the wanted sort, with an even number of electrons, a learned potential proposed more. The lowest form of that sort was taken, which needn't be the lowest in the cell. Where hops were searched, it then settled, step by step, into any lower minimum that it reaches with its charge kept, either over less than 0.2 eV or, if that minimum is no hop away, by a way no higher than its lowest hop. The film wasn't annealed about it. At +1 it's the ion F⁻ at the chosen O's site, or within 2.5 Å of it. At −1, r²SCAN searched for a form that traps two further electrons on metals, of which one lies within 4.2 Å of that site or of the ion. Where there is none, or the level (+1/−1) lies over the conduction edge, it's a shallow donor as far as this search shows, and any such trap is at most metastable. Its starts had the ion at or beside its site, so that form and level are for an ion that has had no time to diffuse away. Parting into a neutral vacancy and a distant ion is often lower, and is estimated apart, where both were calculated. That adds the vacancy's formation energy to that of the added ion that is its cell's lowest in r²SCAN, with no interaction or barrier. Charge 0 wasn't searched, since all three traps of one electron that we tested gave it to the band in a larger cell. A formation energy has the Fermi level at the same method's conduction edge, counts F from ½F₂ and O from ½O₂ at rest, and has Kumagai and Oba's correction for a charge's images. A level (q/q′) is the Fermi level at which those charges' lowest forms tie. Unless they say otherwise, levels are counted from the same method's conduction edge in the perfect cell, with its atoms at rest, so a positive one is in the band. The valence edge is that cell's highest filled level, and a level under it means that the holes would rather be in the band. Two charges' forms may lie at different places, and what is calculated from both then includes the energy of that move. A site that has no such form, as one that traps nothing, has no value. Two sites that lead to one form count once. The methods share their sites, so they can agree on a difference that is only the sites' scatter. At 30 sites of ten such defects in three compositions, r²SCAN's search was repeated with up to twice the starts and other random shakes. Of their 55 forms, 51 kept their energy within 0.05 eV. The other four differed by 0.3 to 0.5 eV (20 to 35% of r²SCAN's mean gap), two each way, so a search can miss a lower form. The two that fell were among the five traps beside F or Cl, so the level (+1/−1) may well be too high, there by 0.15 eV. In cells four times as large, relaxed again in r²SCAN at the lower cutoff and with no new search, 55 formation energies moved by 0.13 eV, and 39 levels by 0.12 (root mean squares; both about 9% of that gap). Those of charged added O, of two holes and of two trapped electrons moved by up to 0.5. At the same structures, 16 r²SCAN levels differed in VASP by 0.04 eV, and 47 formation energies by 0.08 (root mean squares; 3 and 6% of that gap). From each method's conduction edge, 27 two-electron levels of added O, and of N, F or Cl in an O's place, lay on average 0.60 eV higher in r²SCAN than in the RPA with G₀W₀'s edge, and 0.42 higher in HSE06 (20 and 14% of G₀W₀'s gap). DD-PBE0's and HISS's differed from the RPA's by 2 and 4% of it (root mean squares). No energy or level of this defect in an amorphous film was compared with a measurement, so those and their trends with composition are unchecked. In crystals, the enthalpies of making ZnF₂ and GaF₃ from their metals' oxides and F₂, with O₂ given off, were compared with measured ones, at 298 K and with r²SCAN's harmonic modes. HSE06's were 2.5% off (0.05 eV for each F; a root mean square), within our bar of 0.2 eV, r²SCAN's and DD-PBE0's 3%, and HISS's 6%. In crystalline In₂O₃ and ZnO, r²SCAN's search found no form that traps further electrons. That agrees with measured films of In₂O₃ and (Mg,Zn)O, in which F is a shallow donor, though most of their F gives no carrier. HSE06's gap of amorphous InGaZnO₄ is 21% under measured ones, and DD-PBE0's and HISS's are 8 to 9% over."], "members": [{"member": "In:Ga:Zn = 1:0:0, cooled at 30 K/ps", "note": "Over 14 of 14 sites, with a standard error of about 0.09. At 5 of the 14 sites r²SCAN found no trap for further electrons at the defect. Hops were searched at 14 sites, which lets a form settle lower.", "r²SCAN": -1.81, "HSE06": -1.66, "DD-PBE0": -1.38, "HISS": -1.32, "HSE06, relaxed": -1.61}, {"member": "In:Ga:Zn = 3:1:0, cooled at 10 K/ps", "note": "Over 16 of 16 sites, with a standard error of about 0.10. At 2 of the 16 sites r²SCAN found no trap for further electrons at the defect. Hops were searched at 16 sites, which lets a form settle lower.", "r²SCAN": -1.31, "HSE06": -1.15, "DD-PBE0": -0.83, "HISS": -0.78, "HSE06, relaxed": -1.1}, {"member": "In:Ga:Zn = 2:1:0, cooled at 10 K/ps", "note": "Over 16 of 16 sites, with a standard error of about 0.09. Hops were searched at 16 sites, which lets a form settle lower.", "r²SCAN": -1.34, "HSE06": -1.18, "DD-PBE0": -0.84, "HISS": -0.81, "HSE06, relaxed": -1.12}, {"member": "In:Ga:Zn = 1:1:0, cooled at 10 K/ps", "note": "Over 16 of 16 sites, with a standard error of about 0.06. At 1 of the 16 sites r²SCAN found no trap for further electrons at the defect. Hops were searched at 16 sites, which lets a form settle lower.", "r²SCAN": -0.97, "HSE06": -0.77, "DD-PBE0": -0.38, "HISS": -0.41, "HSE06, relaxed": -0.73}, {"member": "In:Ga:Zn = 1:2:0, cooled at 10 K/ps", "note": "Over 16 of 16 sites, with a standard error of about 0.09. At 1 of the 16 sites r²SCAN found no trap for further electrons at the defect. Hops were searched at 15 sites, which lets a form settle lower.", "r²SCAN": -0.83, "HSE06": -0.57, "DD-PBE0": -0.14, "HISS": -0.17, "HSE06, relaxed": -0.53}, {"member": "In:Ga:Zn = 1:5:0, cooled at 10 K/ps", "note": "Over 16 of 16 sites, with a standard error of about 0.12. Hops were searched at 16 sites, which lets a form settle lower.", "r²SCAN": -0.45, "HSE06": -0.21, "DD-PBE0": 0.26, "HISS": 0.15, "HSE06, relaxed": -0.17}, {"member": "In:Ga:Zn = 0:1:0, cooled at 10 K/ps", "note": "Over 16 of 16 sites, with a standard error of about 0.08. Hops were searched at 16 sites, which lets a form settle lower.", "r²SCAN": 0.05, "HSE06": 0.37, "DD-PBE0": 0.91, "HISS": 0.84, "HSE06, relaxed": 0.4}], "agreement": {"margin": 0.16, "all methods": {"on_each_member's_sign": {"agree": 4, "disagree": 1, "too_close_to_tell": 2}, "on_each_pair's_order": {"agree": 19, "disagree": 0, "too_close_to_tell": 2}}, "HSE06 against r²SCAN": {"on_each_member's_sign": {"agree": 6, "disagree": 0, "too_close_to_tell": 1}, "on_each_pair's_order": {"agree": 19, "disagree": 0, "too_close_to_tell": 2}, "mean_difference": 0.213, "mean_absolute_difference_as_percent_of_the_mean_size": 22.0, "mean_absolute_difference_in_changes_between_members_as_percent_of_their_mean_size": 10.1}, "DD-PBE0 against r²SCAN": {"on_each_member's_sign": {"agree": 4, "disagree": 1, "too_close_to_tell": 2}, "on_each_pair's_order": {"agree": 19, "disagree": 0, "too_close_to_tell": 2}, "mean_difference": 0.609, "mean_absolute_difference_as_percent_of_the_mean_size": 63.0, "mean_absolute_difference_in_changes_between_members_as_percent_of_their_mean_size": 24.7}, "HISS against r²SCAN": {"on_each_member's_sign": {"agree": 5, "disagree": 0, "too_close_to_tell": 2}, "on_each_pair's_order": {"agree": 19, "disagree": 0, "too_close_to_tell": 2}, "mean_difference": 0.594, "mean_absolute_difference_as_percent_of_the_mean_size": 61.5, "mean_absolute_difference_in_changes_between_members_as_percent_of_their_mean_size": 15.7}, "HSE06, relaxed against r²SCAN": {"on_each_member's_sign": {"agree": 6, "disagree": 0, "too_close_to_tell": 1}, "on_each_pair's_order": {"agree": 19, "disagree": 0, "too_close_to_tell": 2}, "mean_difference": 0.257, "mean_absolute_difference_as_percent_of_the_mean_size": 26.6, "mean_absolute_difference_in_changes_between_members_as_percent_of_their_mean_size": 8.8}}}, {"quantity": "the mean over sites of the formation energy at charge −1, in eV", "methods_and_checks": ["Plane-wave PAW DFT in our DFT code, in periodic amorphous cells of about 72 metal atoms that a learned potential quenched and r²SCAN relaxed. r²SCAN found the structures, and the hybrids are single points there. DD-PBE0 has 1/ε∞ of exact exchange, and HISS is a double range-separated hybrid. Each site is an O that was chosen at random, apart from its cell's others. \"HSE06, relaxed\" is no single point, but has each structure converged again in HSE06. At each charge DFT relaxed starting structures about the site. Where a first round of those gave a form of the wanted sort, with an even number of electrons, a learned potential proposed more. The lowest form of that sort was taken, which needn't be the lowest in the cell. Where hops were searched, it then settled, step by step, into any lower minimum that it reaches with its charge kept, either over less than 0.2 eV or, if that minimum is no hop away, by a way no higher than its lowest hop. The film wasn't annealed about it. At +1 it's the ion F⁻ at the chosen O's site, or within 2.5 Å of it. At −1, r²SCAN searched for a form that traps two further electrons on metals, of which one lies within 4.2 Å of that site or of the ion. Where there is none, or the level (+1/−1) lies over the conduction edge, it's a shallow donor as far as this search shows, and any such trap is at most metastable. Its starts had the ion at or beside its site, so that form and level are for an ion that has had no time to diffuse away. Parting into a neutral vacancy and a distant ion is often lower, and is estimated apart, where both were calculated. That adds the vacancy's formation energy to that of the added ion that is its cell's lowest in r²SCAN, with no interaction or barrier. Charge 0 wasn't searched, since all three traps of one electron that we tested gave it to the band in a larger cell. A formation energy has the Fermi level at the same method's conduction edge, counts F from ½F₂ and O from ½O₂ at rest, and has Kumagai and Oba's correction for a charge's images. A level (q/q′) is the Fermi level at which those charges' lowest forms tie. Unless they say otherwise, levels are counted from the same method's conduction edge in the perfect cell, with its atoms at rest, so a positive one is in the band. The valence edge is that cell's highest filled level, and a level under it means that the holes would rather be in the band. Two charges' forms may lie at different places, and what is calculated from both then includes the energy of that move. A site that has no such form, as one that traps nothing, has no value. Two sites that lead to one form count once. The methods share their sites, so they can agree on a difference that is only the sites' scatter. At 30 sites of ten such defects in three compositions, r²SCAN's search was repeated with up to twice the starts and other random shakes. Of their 55 forms, 51 kept their energy within 0.05 eV. The other four differed by 0.3 to 0.5 eV (20 to 35% of r²SCAN's mean gap), two each way, so a search can miss a lower form. The two that fell were among the five traps beside F or Cl, so the level (+1/−1) may well be too high, there by 0.15 eV. In cells four times as large, relaxed again in r²SCAN at the lower cutoff and with no new search, 55 formation energies moved by 0.13 eV, and 39 levels by 0.12 (root mean squares; both about 9% of that gap). Those of charged added O, of two holes and of two trapped electrons moved by up to 0.5. At the same structures, 16 r²SCAN levels differed in VASP by 0.04 eV, and 47 formation energies by 0.08 (root mean squares; 3 and 6% of that gap). From each method's conduction edge, 27 two-electron levels of added O, and of N, F or Cl in an O's place, lay on average 0.60 eV higher in r²SCAN than in the RPA with G₀W₀'s edge, and 0.42 higher in HSE06 (20 and 14% of G₀W₀'s gap). DD-PBE0's and HISS's differed from the RPA's by 2 and 4% of it (root mean squares). No energy or level of this defect in an amorphous film was compared with a measurement, so those and their trends with composition are unchecked. In crystals, the enthalpies of making ZnF₂ and GaF₃ from their metals' oxides and F₂, with O₂ given off, were compared with measured ones, at 298 K and with r²SCAN's harmonic modes. HSE06's were 2.5% off (0.05 eV for each F; a root mean square), within our bar of 0.2 eV, r²SCAN's and DD-PBE0's 3%, and HISS's 6%. In crystalline In₂O₃ and ZnO, r²SCAN's search found no form that traps further electrons. That agrees with measured films of In₂O₃ and (Mg,Zn)O, in which F is a shallow donor, though most of their F gives no carrier. HSE06's gap of amorphous InGaZnO₄ is 21% under measured ones, and DD-PBE0's and HISS's are 8 to 9% over."], "members": [{"member": "In:Ga:Zn = 1:0:0, cooled at 30 K/ps", "note": "Over 9 of 14 sites, with a standard error of about 0.26. Those that have it needn't be typical. At 5 of the 14 sites r²SCAN found no trap for further electrons at the defect. At 9 of the 9 the trap is shallow in r²SCAN, and a larger cell may not hold it. Hops were searched at 14 sites, which lets a form settle lower.", "r²SCAN": 1.05, "HSE06": 0.96, "DD-PBE0": 0.68, "HISS": 0.8, "HSE06, relaxed": 0.92}, {"member": "In:Ga:Zn = 3:1:0, cooled at 10 K/ps", "note": "Over 13 of 16 sites, with a standard error of about 0.20. At 2 of the 16 sites r²SCAN found no trap for further electrons at the defect. At 13 of the 13 the trap is shallow in r²SCAN, and a larger cell may not hold it. Hops were searched at 16 sites, which lets a form settle lower.", "r²SCAN": 1.63, "HSE06": 1.52, "DD-PBE0": 1.22, "HISS": 1.38, "HSE06, relaxed": 1.46}, {"member": "In:Ga:Zn = 2:1:0, cooled at 10 K/ps", "note": "Over 13 of 16 sites, with a standard error of about 0.15. At 9 of the 13 the trap is shallow in r²SCAN, and a larger cell may not hold it. Hops were searched at 16 sites, which lets a form settle lower.", "r²SCAN": 1.41, "HSE06": 1.22, "DD-PBE0": 0.89, "HISS": 0.94, "HSE06, relaxed": 1.18}, {"member": "In:Ga:Zn = 1:1:0, cooled at 10 K/ps", "note": "Over 15 of 16 sites, with a standard error of about 0.15. At 1 of the 16 sites r²SCAN found no trap for further electrons at the defect. At 8 of the 15 the trap is shallow in r²SCAN, and a larger cell may not hold it. Hops were searched at 16 sites, which lets a form settle lower.", "r²SCAN": 1.01, "HSE06": 0.87, "DD-PBE0": 0.49, "HISS": 0.66, "HSE06, relaxed": 0.83}, {"member": "In:Ga:Zn = 1:2:0, cooled at 10 K/ps", "note": "Over 14 of 16 sites, with a standard error of about 0.18. At 1 of the 16 sites r²SCAN found no trap for further electrons at the defect. At 2 of the 14 the trap is shallow in r²SCAN, and a larger cell may not hold it. Hops were searched at 15 sites, which lets a form settle lower.", "r²SCAN": 0.71, "HSE06": 0.56, "DD-PBE0": 0.14, "HISS": 0.35, "HSE06, relaxed": 0.52}, {"member": "In:Ga:Zn = 1:5:0, cooled at 10 K/ps", "note": "Over 16 of 16 sites, with a standard error of about 0.10. At 6 of the 16 the trap is shallow in r²SCAN, and a larger cell may not hold it. Hops were searched at 16 sites, which lets a form settle lower.", "r²SCAN": 0.82, "HSE06": 0.67, "DD-PBE0": 0.22, "HISS": 0.51, "HSE06, relaxed": 0.62}, {"member": "In:Ga:Zn = 0:1:0, cooled at 10 K/ps", "note": "Over 16 of 16 sites, with a standard error of about 0.09. Hops were searched at 16 sites, which lets a form settle lower.", "r²SCAN": 0.57, "HSE06": 0.38, "DD-PBE0": -0.11, "HISS": 0.16, "HSE06, relaxed": 0.36}], "agreement": {"margin": 0.36, "all methods": {"on_each_member's_sign": {"agree": 4, "disagree": 0, "too_close_to_tell": 3}, "on_each_pair's_order": {"agree": 10, "disagree": 0, "too_close_to_tell": 11}}, "HSE06 against r²SCAN": {"on_each_member's_sign": {"agree": 7, "disagree": 0}, "on_each_pair's_order": {"agree": 10, "disagree": 0, "too_close_to_tell": 11}, "mean_difference": -0.146, "mean_absolute_difference_as_percent_of_the_mean_size": 14.2, "mean_absolute_difference_in_changes_between_members_as_percent_of_their_mean_size": 9.8}, "DD-PBE0 against r²SCAN": {"on_each_member's_sign": {"agree": 4, "disagree": 0, "too_close_to_tell": 3}, "on_each_pair's_order": {"agree": 11, "disagree": 0, "too_close_to_tell": 10}, "mean_difference": -0.524, "mean_absolute_difference_as_percent_of_the_mean_size": 51.0, "mean_absolute_difference_in_changes_between_members_as_percent_of_their_mean_size": 28.3}, "HISS against r²SCAN": {"on_each_member's_sign": {"agree": 5, "disagree": 0, "too_close_to_tell": 2}, "on_each_pair's_order": {"agree": 10, "disagree": 0, "too_close_to_tell": 11}, "mean_difference": -0.343, "mean_absolute_difference_as_percent_of_the_mean_size": 33.3, "mean_absolute_difference_in_changes_between_members_as_percent_of_their_mean_size": 21.4}, "HSE06, relaxed against r²SCAN": {"on_each_member's_sign": {"agree": 6, "disagree": 0, "too_close_to_tell": 1}, "on_each_pair's_order": {"agree": 10, "disagree": 0, "too_close_to_tell": 11}, "mean_difference": -0.187, "mean_absolute_difference_as_percent_of_the_mean_size": 18.2, "mean_absolute_difference_in_changes_between_members_as_percent_of_their_mean_size": 8.3}}}, {"quantity": "the mean over sites of the Fermi level at which the ion at charge +1 would take two electrons and part into a neutral vacancy and a distant ion, from the conduction edge, in eV", "methods_and_checks": ["Plane-wave PAW DFT in our DFT code, in periodic amorphous cells of about 72 metal atoms that a learned potential quenched and r²SCAN relaxed. r²SCAN found the structures, and the hybrids are single points there. DD-PBE0 has 1/ε∞ of exact exchange, and HISS is a double range-separated hybrid. Each site is an O that was chosen at random, apart from its cell's others. \"HSE06, relaxed\" is no single point, but has each structure converged again in HSE06. At each charge DFT relaxed starting structures about the site. Where a first round of those gave a form of the wanted sort, with an even number of electrons, a learned potential proposed more. The lowest form of that sort was taken, which needn't be the lowest in the cell. Where hops were searched, it then settled, step by step, into any lower minimum that it reaches with its charge kept, either over less than 0.2 eV or, if that minimum is no hop away, by a way no higher than its lowest hop. The film wasn't annealed about it. At +1 it's the ion F⁻ at the chosen O's site, or within 2.5 Å of it. At −1, r²SCAN searched for a form that traps two further electrons on metals, of which one lies within 4.2 Å of that site or of the ion. Where there is none, or the level (+1/−1) lies over the conduction edge, it's a shallow donor as far as this search shows, and any such trap is at most metastable. Its starts had the ion at or beside its site, so that form and level are for an ion that has had no time to diffuse away. Parting into a neutral vacancy and a distant ion is often lower, and is estimated apart, where both were calculated. That adds the vacancy's formation energy to that of the added ion that is its cell's lowest in r²SCAN, with no interaction or barrier. Charge 0 wasn't searched, since all three traps of one electron that we tested gave it to the band in a larger cell. A formation energy has the Fermi level at the same method's conduction edge, counts F from ½F₂ and O from ½O₂ at rest, and has Kumagai and Oba's correction for a charge's images. A level (q/q′) is the Fermi level at which those charges' lowest forms tie. Unless they say otherwise, levels are counted from the same method's conduction edge in the perfect cell, with its atoms at rest, so a positive one is in the band. The valence edge is that cell's highest filled level, and a level under it means that the holes would rather be in the band. Two charges' forms may lie at different places, and what is calculated from both then includes the energy of that move. A site that has no such form, as one that traps nothing, has no value. Two sites that lead to one form count once. The methods share their sites, so they can agree on a difference that is only the sites' scatter. At 30 sites of ten such defects in three compositions, r²SCAN's search was repeated with up to twice the starts and other random shakes. Of their 55 forms, 51 kept their energy within 0.05 eV. The other four differed by 0.3 to 0.5 eV (20 to 35% of r²SCAN's mean gap), two each way, so a search can miss a lower form. The two that fell were among the five traps beside F or Cl, so the level (+1/−1) may well be too high, there by 0.15 eV. In cells four times as large, relaxed again in r²SCAN at the lower cutoff and with no new search, 55 formation energies moved by 0.13 eV, and 39 levels by 0.12 (root mean squares; both about 9% of that gap). Those of charged added O, of two holes and of two trapped electrons moved by up to 0.5. At the same structures, 16 r²SCAN levels differed in VASP by 0.04 eV, and 47 formation energies by 0.08 (root mean squares; 3 and 6% of that gap). From each method's conduction edge, 27 two-electron levels of added O, and of N, F or Cl in an O's place, lay on average 0.60 eV higher in r²SCAN than in the RPA with G₀W₀'s edge, and 0.42 higher in HSE06 (20 and 14% of G₀W₀'s gap). DD-PBE0's and HISS's differed from the RPA's by 2 and 4% of it (root mean squares). No energy or level of this defect in an amorphous film was compared with a measurement, so those and their trends with composition are unchecked. In crystals, the enthalpies of making ZnF₂ and GaF₃ from their metals' oxides and F₂, with O₂ given off, were compared with measured ones, at 298 K and with r²SCAN's harmonic modes. HSE06's were 2.5% off (0.05 eV for each F; a root mean square), within our bar of 0.2 eV, r²SCAN's and DD-PBE0's 3%, and HISS's 6%. In crystalline In₂O₃ and ZnO, r²SCAN's search found no form that traps further electrons. That agrees with measured films of In₂O₃ and (Mg,Zn)O, in which F is a shallow donor, though most of their F gives no carrier. HSE06's gap of amorphous InGaZnO₄ is 21% under measured ones, and DD-PBE0's and HISS's are 8 to 9% over."], "members": [{"member": "In:Ga:Zn = 1:0:0, cooled at 30 K/ps", "note": "Over 8 of 14 sites, with a standard error of about 0.07. Those that have it needn't be typical. At 5 of the 8 the vacancy is shallow in r²SCAN. Hops were searched at 14 sites, which lets a form settle lower.", "r²SCAN": 1.13, "HSE06": 0.97, "DD-PBE0": 0.7, "HISS": 0.66, "HSE06, relaxed": 0.94}, {"member": "In:Ga:Zn = 3:1:0, cooled at 10 K/ps", "note": "Over 12 of 16 sites, with a standard error of about 0.06. Those that have it needn't be typical. At 5 of the 12 the vacancy is shallow in r²SCAN. Hops were searched at 16 sites, which lets a form settle lower.", "r²SCAN": 1.09, "HSE06": 0.96, "DD-PBE0": 0.64, "HISS": 0.65, "HSE06, relaxed": 0.91}, {"member": "In:Ga:Zn = 2:1:0, cooled at 10 K/ps", "note": "Over 11 of 16 sites, with a standard error of about 0.05. Those that have it needn't be typical. At 4 of the 11 the vacancy is shallow in r²SCAN. Hops were searched at 16 sites, which lets a form settle lower.", "r²SCAN": 1.08, "HSE06": 0.95, "DD-PBE0": 0.62, "HISS": 0.66, "HSE06, relaxed": 0.92}, {"member": "In:Ga:Zn = 1:1:0, cooled at 10 K/ps", "note": "Over 12 of 16 sites, with a standard error of about 0.07. Those that have it needn't be typical. Hops were searched at 16 sites, which lets a form settle lower.", "r²SCAN": 0.73, "HSE06": 0.59, "DD-PBE0": 0.21, "HISS": 0.35, "HSE06, relaxed": 0.55}, {"member": "In:Ga:Zn = 1:2:0, cooled at 10 K/ps", "note": "Over 14 of 16 sites, with a standard error of about 0.07. Hops were searched at 15 sites, which lets a form settle lower.", "r²SCAN": 0.65, "HSE06": 0.45, "DD-PBE0": 0.03, "HISS": 0.15, "HSE06, relaxed": 0.42}, {"member": "In:Ga:Zn = 1:5:0, cooled at 10 K/ps", "note": "Over 13 of 16 sites, with a standard error of about 0.06. Hops were searched at 16 sites, which lets a form settle lower.", "r²SCAN": 0.57, "HSE06": 0.39, "DD-PBE0": -0.07, "HISS": 0.13, "HSE06, relaxed": 0.36}, {"member": "In:Ga:Zn = 0:1:0, cooled at 10 K/ps", "note": "Over 14 of 16 sites, with a standard error of about 0.06. Hops were searched at 16 sites, which lets a form settle lower.", "r²SCAN": 0.16, "HSE06": -0.09, "DD-PBE0": -0.61, "HISS": -0.45, "HSE06, relaxed": -0.11}], "agreement": {"margin": 0.1, "all methods": {"on_each_member's_sign": {"agree": 4, "disagree": 1, "too_close_to_tell": 2}, "on_each_pair's_order": {"agree": 16, "disagree": 0, "too_close_to_tell": 5}}, "HSE06 against r²SCAN": {"on_each_member's_sign": {"agree": 6, "disagree": 0, "too_close_to_tell": 1}, "on_each_pair's_order": {"agree": 16, "disagree": 0, "too_close_to_tell": 5}, "mean_difference": -0.17, "mean_absolute_difference_as_percent_of_the_mean_size": 22.0, "mean_absolute_difference_in_changes_between_members_as_percent_of_their_mean_size": 12.3}, "DD-PBE0 against r²SCAN": {"on_each_member's_sign": {"agree": 4, "disagree": 1, "too_close_to_tell": 2}, "on_each_pair's_order": {"agree": 16, "disagree": 0, "too_close_to_tell": 5}, "mean_difference": -0.556, "mean_absolute_difference_as_percent_of_the_mean_size": 71.9, "mean_absolute_difference_in_changes_between_members_as_percent_of_their_mean_size": 35.6}, "HISS against r²SCAN": {"on_each_member's_sign": {"agree": 6, "disagree": 1}, "on_each_pair's_order": {"agree": 16, "disagree": 0, "too_close_to_tell": 5}, "mean_difference": -0.466, "mean_absolute_difference_as_percent_of_the_mean_size": 60.3, "mean_absolute_difference_in_changes_between_members_as_percent_of_their_mean_size": 20.1}, "HSE06, relaxed against r²SCAN": {"on_each_member's_sign": {"agree": 6, "disagree": 1}, "on_each_pair's_order": {"agree": 16, "disagree": 0, "too_close_to_tell": 5}, "mean_difference": -0.203, "mean_absolute_difference_as_percent_of_the_mean_size": 26.2, "mean_absolute_difference_in_changes_between_members_as_percent_of_their_mean_size": 10.5}}}, {"quantity": "the mean over sites of the energy of filling the same site's vacancy from ½F₂, from charge 0 to +1, with electrons at the conduction edge, in eV", "methods_and_checks": ["Plane-wave PAW DFT in our DFT code, in periodic amorphous cells of about 72 metal atoms that a learned potential quenched and r²SCAN relaxed. r²SCAN found the structures, and the hybrids are single points there. DD-PBE0 has 1/ε∞ of exact exchange, and HISS is a double range-separated hybrid. Each site is an O that was chosen at random, apart from its cell's others. \"HSE06, relaxed\" is no single point, but has each structure converged again in HSE06. At each charge DFT relaxed starting structures about the site. Where a first round of those gave a form of the wanted sort, with an even number of electrons, a learned potential proposed more. The lowest form of that sort was taken, which needn't be the lowest in the cell. Where hops were searched, it then settled, step by step, into any lower minimum that it reaches with its charge kept, either over less than 0.2 eV or, if that minimum is no hop away, by a way no higher than its lowest hop. The film wasn't annealed about it. At +1 it's the ion F⁻ at the chosen O's site, or within 2.5 Å of it. At −1, r²SCAN searched for a form that traps two further electrons on metals, of which one lies within 4.2 Å of that site or of the ion. Where there is none, or the level (+1/−1) lies over the conduction edge, it's a shallow donor as far as this search shows, and any such trap is at most metastable. Its starts had the ion at or beside its site, so that form and level are for an ion that has had no time to diffuse away. Parting into a neutral vacancy and a distant ion is often lower, and is estimated apart, where both were calculated. That adds the vacancy's formation energy to that of the added ion that is its cell's lowest in r²SCAN, with no interaction or barrier. Charge 0 wasn't searched, since all three traps of one electron that we tested gave it to the band in a larger cell. A formation energy has the Fermi level at the same method's conduction edge, counts F from ½F₂ and O from ½O₂ at rest, and has Kumagai and Oba's correction for a charge's images. A level (q/q′) is the Fermi level at which those charges' lowest forms tie. Unless they say otherwise, levels are counted from the same method's conduction edge in the perfect cell, with its atoms at rest, so a positive one is in the band. The valence edge is that cell's highest filled level, and a level under it means that the holes would rather be in the band. Two charges' forms may lie at different places, and what is calculated from both then includes the energy of that move. A site that has no such form, as one that traps nothing, has no value. Two sites that lead to one form count once. The methods share their sites, so they can agree on a difference that is only the sites' scatter. At 30 sites of ten such defects in three compositions, r²SCAN's search was repeated with up to twice the starts and other random shakes. Of their 55 forms, 51 kept their energy within 0.05 eV. The other four differed by 0.3 to 0.5 eV (20 to 35% of r²SCAN's mean gap), two each way, so a search can miss a lower form. The two that fell were among the five traps beside F or Cl, so the level (+1/−1) may well be too high, there by 0.15 eV. In cells four times as large, relaxed again in r²SCAN at the lower cutoff and with no new search, 55 formation energies moved by 0.13 eV, and 39 levels by 0.12 (root mean squares; both about 9% of that gap). Those of charged added O, of two holes and of two trapped electrons moved by up to 0.5. At the same structures, 16 r²SCAN levels differed in VASP by 0.04 eV, and 47 formation energies by 0.08 (root mean squares; 3 and 6% of that gap). From each method's conduction edge, 27 two-electron levels of added O, and of N, F or Cl in an O's place, lay on average 0.60 eV higher in r²SCAN than in the RPA with G₀W₀'s edge, and 0.42 higher in HSE06 (20 and 14% of G₀W₀'s gap). DD-PBE0's and HISS's differed from the RPA's by 2 and 4% of it (root mean squares). No energy or level of this defect in an amorphous film was compared with a measurement, so those and their trends with composition are unchecked. In crystals, the enthalpies of making ZnF₂ and GaF₃ from their metals' oxides and F₂, with O₂ given off, were compared with measured ones, at 298 K and with r²SCAN's harmonic modes. HSE06's were 2.5% off (0.05 eV for each F; a root mean square), within our bar of 0.2 eV, r²SCAN's and DD-PBE0's 3%, and HISS's 6%. In crystalline In₂O₃ and ZnO, r²SCAN's search found no form that traps further electrons. That agrees with measured films of In₂O₃ and (Mg,Zn)O, in which F is a shallow donor, though most of their F gives no carrier. HSE06's gap of amorphous InGaZnO₄ is 21% under measured ones, and DD-PBE0's and HISS's are 8 to 9% over."], "members": [{"member": "In:Ga:Zn = 1:0:0, cooled at 30 K/ps", "note": "Over 7 of 14 sites, with a standard error of about 0.08. Those that have it needn't be typical. Hops were searched at 14 sites, which lets a form settle lower.", "r²SCAN": -5.34, "HSE06": -4.92, "DD-PBE0": -4.66, "HISS": -5.04, "HSE06, relaxed": -4.88}, {"member": "In:Ga:Zn = 3:1:0, cooled at 10 K/ps", "note": "Over 12 of 16 sites, with a standard error of about 0.11. Those that have it needn't be typical. Hops were searched at 16 sites, which lets a form settle lower.", "r²SCAN": -5.02, "HSE06": -4.66, "DD-PBE0": -4.38, "HISS": -4.78, "HSE06, relaxed": -4.6}, {"member": "In:Ga:Zn = 2:1:0, cooled at 10 K/ps", "note": "Over 10 of 16 sites, with a standard error of about 0.08. Those that have it needn't be typical. Hops were searched at 16 sites, which lets a form settle lower.", "r²SCAN": -5.07, "HSE06": -4.69, "DD-PBE0": -4.39, "HISS": -4.79, "HSE06, relaxed": -4.64}, {"member": "In:Ga:Zn = 1:1:0, cooled at 10 K/ps", "note": "Over 12 of 16 sites, with a standard error of about 0.13. Those that have it needn't be typical. Hops were searched at 16 sites, which lets a form settle lower.", "r²SCAN": -4.64, "HSE06": -4.28, "DD-PBE0": -3.96, "HISS": -4.42, "HSE06, relaxed": -4.23}, {"member": "In:Ga:Zn = 1:2:0, cooled at 10 K/ps", "note": "Over 11 of 16 sites, with a standard error of about 0.12. Those that have it needn't be typical. Hops were searched at 15 sites, which lets a form settle lower.", "r²SCAN": -4.72, "HSE06": -4.3, "DD-PBE0": -3.95, "HISS": -4.35, "HSE06, relaxed": -4.26}, {"member": "In:Ga:Zn = 1:5:0, cooled at 10 K/ps", "note": "Over 14 of 16 sites, with a standard error of about 0.11. Hops were searched at 16 sites, which lets a form settle lower.", "r²SCAN": -4.58, "HSE06": -4.17, "DD-PBE0": -3.8, "HISS": -4.24, "HSE06, relaxed": -4.14}, {"member": "In:Ga:Zn = 0:1:0, cooled at 10 K/ps", "note": "Over 14 of 16 sites, with a standard error of about 0.08. Hops were searched at 16 sites, which lets a form settle lower.", "r²SCAN": -4.12, "HSE06": -3.63, "DD-PBE0": -3.2, "HISS": -3.54, "HSE06, relaxed": -3.6}], "agreement": {"margin": 0.19, "all methods": {"on_each_member's_sign": {"agree": 7, "disagree": 0}, "on_each_pair's_order": {"agree": 17, "disagree": 0, "too_close_to_tell": 4}}, "HSE06 against r²SCAN": {"on_each_member's_sign": {"agree": 7, "disagree": 0}, "on_each_pair's_order": {"agree": 17, "disagree": 0, "too_close_to_tell": 4}, "mean_difference": 0.406, "mean_absolute_difference_as_percent_of_the_mean_size": 8.5, "mean_absolute_difference_in_changes_between_members_as_percent_of_their_mean_size": 11.0}, "DD-PBE0 against r²SCAN": {"on_each_member's_sign": {"agree": 7, "disagree": 0}, "on_each_pair's_order": {"agree": 17, "disagree": 0, "too_close_to_tell": 4}, "mean_difference": 0.736, "mean_absolute_difference_as_percent_of_the_mean_size": 15.4, "mean_absolute_difference_in_changes_between_members_as_percent_of_their_mean_size": 22.5}, "HISS against r²SCAN": {"on_each_member's_sign": {"agree": 7, "disagree": 0}, "on_each_pair's_order": {"agree": 17, "disagree": 0, "too_close_to_tell": 4}, "mean_difference": 0.333, "mean_absolute_difference_as_percent_of_the_mean_size": 7.0, "mean_absolute_difference_in_changes_between_members_as_percent_of_their_mean_size": 27.9}, "HSE06, relaxed against r²SCAN": {"on_each_member's_sign": {"agree": 7, "disagree": 0}, "on_each_pair's_order": {"agree": 17, "disagree": 0, "too_close_to_tell": 4}, "mean_difference": 0.449, "mean_absolute_difference_as_percent_of_the_mean_size": 9.4, "mean_absolute_difference_in_changes_between_members_as_percent_of_their_mean_size": 8.8}}}, {"quantity": "the mean over sites of the energy of filling the same site's vacancy from ½F₂, from charge +2 to +1, with electrons at the conduction edge, in eV", "methods_and_checks": ["Plane-wave PAW DFT in our DFT code, in periodic amorphous cells of about 72 metal atoms that a learned potential quenched and r²SCAN relaxed. r²SCAN found the structures, and the hybrids are single points there. DD-PBE0 has 1/ε∞ of exact exchange, and HISS is a double range-separated hybrid. Each site is an O that was chosen at random, apart from its cell's others. \"HSE06, relaxed\" is no single point, but has each structure converged again in HSE06. At each charge DFT relaxed starting structures about the site. Where a first round of those gave a form of the wanted sort, with an even number of electrons, a learned potential proposed more. The lowest form of that sort was taken, which needn't be the lowest in the cell. Where hops were searched, it then settled, step by step, into any lower minimum that it reaches with its charge kept, either over less than 0.2 eV or, if that minimum is no hop away, by a way no higher than its lowest hop. The film wasn't annealed about it. At +1 it's the ion F⁻ at the chosen O's site, or within 2.5 Å of it. At −1, r²SCAN searched for a form that traps two further electrons on metals, of which one lies within 4.2 Å of that site or of the ion. Where there is none, or the level (+1/−1) lies over the conduction edge, it's a shallow donor as far as this search shows, and any such trap is at most metastable. Its starts had the ion at or beside its site, so that form and level are for an ion that has had no time to diffuse away. Parting into a neutral vacancy and a distant ion is often lower, and is estimated apart, where both were calculated. That adds the vacancy's formation energy to that of the added ion that is its cell's lowest in r²SCAN, with no interaction or barrier. Charge 0 wasn't searched, since all three traps of one electron that we tested gave it to the band in a larger cell. A formation energy has the Fermi level at the same method's conduction edge, counts F from ½F₂ and O from ½O₂ at rest, and has Kumagai and Oba's correction for a charge's images. A level (q/q′) is the Fermi level at which those charges' lowest forms tie. Unless they say otherwise, levels are counted from the same method's conduction edge in the perfect cell, with its atoms at rest, so a positive one is in the band. The valence edge is that cell's highest filled level, and a level under it means that the holes would rather be in the band. Two charges' forms may lie at different places, and what is calculated from both then includes the energy of that move. A site that has no such form, as one that traps nothing, has no value. Two sites that lead to one form count once. The methods share their sites, so they can agree on a difference that is only the sites' scatter. At 30 sites of ten such defects in three compositions, r²SCAN's search was repeated with up to twice the starts and other random shakes. Of their 55 forms, 51 kept their energy within 0.05 eV. The other four differed by 0.3 to 0.5 eV (20 to 35% of r²SCAN's mean gap), two each way, so a search can miss a lower form. The two that fell were among the five traps beside F or Cl, so the level (+1/−1) may well be too high, there by 0.15 eV. In cells four times as large, relaxed again in r²SCAN at the lower cutoff and with no new search, 55 formation energies moved by 0.13 eV, and 39 levels by 0.12 (root mean squares; both about 9% of that gap). Those of charged added O, of two holes and of two trapped electrons moved by up to 0.5. At the same structures, 16 r²SCAN levels differed in VASP by 0.04 eV, and 47 formation energies by 0.08 (root mean squares; 3 and 6% of that gap). From each method's conduction edge, 27 two-electron levels of added O, and of N, F or Cl in an O's place, lay on average 0.60 eV higher in r²SCAN than in the RPA with G₀W₀'s edge, and 0.42 higher in HSE06 (20 and 14% of G₀W₀'s gap). DD-PBE0's and HISS's differed from the RPA's by 2 and 4% of it (root mean squares). No energy or level of this defect in an amorphous film was compared with a measurement, so those and their trends with composition are unchecked. In crystals, the enthalpies of making ZnF₂ and GaF₃ from their metals' oxides and F₂, with O₂ given off, were compared with measured ones, at 298 K and with r²SCAN's harmonic modes. HSE06's were 2.5% off (0.05 eV for each F; a root mean square), within our bar of 0.2 eV, r²SCAN's and DD-PBE0's 3%, and HISS's 6%. In crystalline In₂O₃ and ZnO, r²SCAN's search found no form that traps further electrons. That agrees with measured films of In₂O₃ and (Mg,Zn)O, in which F is a shallow donor, though most of their F gives no carrier. HSE06's gap of amorphous InGaZnO₄ is 21% under measured ones, and DD-PBE0's and HISS's are 8 to 9% over."], "members": [{"member": "In:Ga:Zn = 1:0:0, cooled at 30 K/ps", "note": "Over 10 of 14 sites, with a standard error of about 0.15. Those that have it needn't be typical. Hops were searched at 14 sites, which lets a form settle lower.", "r²SCAN": -4.1, "HSE06": -3.97, "DD-PBE0": -4.25, "HISS": -4.7, "HSE06, relaxed": -3.99}, {"member": "In:Ga:Zn = 3:1:0, cooled at 10 K/ps", "note": "Over 14 of 16 sites, with a standard error of about 0.13. Hops were searched at 16 sites, which lets a form settle lower.", "r²SCAN": -4.08, "HSE06": -3.98, "DD-PBE0": -4.33, "HISS": -4.69, "HSE06, relaxed": -4.0}, {"member": "In:Ga:Zn = 2:1:0, cooled at 10 K/ps", "note": "Over 9 of 16 sites, with a standard error of about 0.13. Those that have it needn't be typical. Hops were searched at 16 sites, which lets a form settle lower.", "r²SCAN": -3.98, "HSE06": -3.9, "DD-PBE0": -4.26, "HISS": -4.57, "HSE06, relaxed": -3.94}, {"member": "In:Ga:Zn = 1:1:0, cooled at 10 K/ps", "note": "Over 12 of 16 sites, with a standard error of about 0.17. Those that have it needn't be typical. Hops were searched at 16 sites, which lets a form settle lower.", "r²SCAN": -4.43, "HSE06": -4.45, "DD-PBE0": -4.92, "HISS": -5.24, "HSE06, relaxed": -4.49}, {"member": "In:Ga:Zn = 1:2:0, cooled at 10 K/ps", "note": "Over 11 of 16 sites, with a standard error of about 0.20. Those that have it needn't be typical. Hops were searched at 15 sites, which lets a form settle lower.", "r²SCAN": -4.54, "HSE06": -4.49, "DD-PBE0": -4.98, "HISS": -5.16, "HSE06, relaxed": -4.51}, {"member": "In:Ga:Zn = 1:5:0, cooled at 10 K/ps", "note": "Over 13 of 16 sites, with a standard error of about 0.23. Hops were searched at 16 sites, which lets a form settle lower.", "r²SCAN": -4.89, "HSE06": -4.94, "DD-PBE0": -5.54, "HISS": -5.72, "HSE06, relaxed": -4.97}, {"member": "In:Ga:Zn = 0:1:0, cooled at 10 K/ps", "note": "Over 13 of 16 sites, with a standard error of about 0.16. Hops were searched at 16 sites, which lets a form settle lower.", "r²SCAN": -5.25, "HSE06": -5.27, "DD-PBE0": -5.89, "HISS": -5.95, "HSE06, relaxed": -5.3}], "agreement": {"margin": 0.33, "all methods": {"on_each_member's_sign": {"agree": 7, "disagree": 0}, "on_each_pair's_order": {"agree": 15, "disagree": 0, "too_close_to_tell": 6}}, "HSE06 against r²SCAN": {"on_each_member's_sign": {"agree": 7, "disagree": 0}, "on_each_pair's_order": {"agree": 15, "disagree": 0, "too_close_to_tell": 6}, "mean_difference": 0.0386, "mean_absolute_difference_as_percent_of_the_mean_size": 1.4, "mean_absolute_difference_in_changes_between_members_as_percent_of_their_mean_size": 15.0}, "DD-PBE0 against r²SCAN": {"on_each_member's_sign": {"agree": 7, "disagree": 0}, "on_each_pair's_order": {"agree": 16, "disagree": 0, "too_close_to_tell": 5}, "mean_difference": -0.414, "mean_absolute_difference_as_percent_of_the_mean_size": 9.3, "mean_absolute_difference_in_changes_between_members_as_percent_of_their_mean_size": 42.4}, "HISS against r²SCAN": {"on_each_member's_sign": {"agree": 7, "disagree": 0}, "on_each_pair's_order": {"agree": 15, "disagree": 0, "too_close_to_tell": 6}, "mean_difference": -0.68, "mean_absolute_difference_as_percent_of_the_mean_size": 15.2, "mean_absolute_difference_in_changes_between_members_as_percent_of_their_mean_size": 21.0}, "HSE06, relaxed against r²SCAN": {"on_each_member's_sign": {"agree": 7, "disagree": 0}, "on_each_pair's_order": {"agree": 15, "disagree": 0, "too_close_to_tell": 6}, "mean_difference": 0.01, "mean_absolute_difference_as_percent_of_the_mean_size": 1.4, "mean_absolute_difference_in_changes_between_members_as_percent_of_their_mean_size": 16.0}}}]}